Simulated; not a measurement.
{"formula": "Ba2FeO4", "space_group": "P2_1/c", "property": "surface energy and band edges", "of": {"face": "(0 1 1)", "termination": "O, with BaO2 at 0.18 Å beneath it as cut"}, "method": {"name": "r²SCAN+U (U = 2.5 eV on Fe) on a slab, with HSE06 for the band edges that are marked so", "program": "dft", "known_error": "Magnets with a gap are untested, and on ten faces of other crystals ionisation energies were on average 0.8 eV too low in r²SCAN and 0.4 eV off in HSE06, and up to 1.7 and 1.1 too low. No slab in those tests had a U."}, "notes": ["The slab was started in the crystal's magnetic order, and no other was tried at the face.", "The band edges are the crystal's own, and leave out the face's states in the gap.", "The moments are sizes, for each element's outermost atoms, however deep those lie. Each is within a sphere whose radius is about 0.4 of its atom's shortest bond, so a change in that bond at the face changes the value by that alone.", "The cut breaks 20.5 Ba–O (2.71 to 3.06 Å) bonds per nm², besides 10.3 Ba–O (3.50 to 3.64 Å) contacts, for the two new faces together.", "In the slab's middle, the orbitals that have a U started from the crystal's own filling. Near its faces they went on from a thinner slab's, which had started from that too. The free atoms were slightly shaken. The outer ions' other fillings weren't searched, and one may lie lower.", "The slab is bare and stoichiometric. A learned potential (PET-OMat) chose its cut and starting positions, from which r²SCAN+U relaxed it, with its middle held. A reconstruction may have been missed.", "The remaining notes are on the crystal's structure and ground state.", "A real form can lie above another if it is made at high pressure or temperature. DFT can also misrank two forms, as r²SCAN puts rutile above anatase, and hcp Co above bcc.", "In our tests on oxides, the gap in r²SCAN with a U missed measured ones by 0.5 eV on average, and was about as often too wide as too narrow.", "r²SCAN+U can choose the wrong magnetic order, or give one to a crystal that really has none."], "caution": "Some of these results are doubtful; see the notes after them.", "structure": {"cell": {"a": 6.136, "b": 7.672, "c": 11.484, "beta": 118.31}, "sites": [["Ba", "4e", 0.0251, 0.0065, 0.3032], ["Ba", "4e", 0.3213, 0.6536, 0.5782], ["Fe", "4e", 0.3414, 0.2218, 0.5836], ["O", "4e", 0.1294, 0.1871, 0.1324], ["O", "4e", 0.2429, 0.1639, 0.929], ["O", "4e", 0.3114, 0.5056, 0.1016], ["O", "4e", 0.3326, 0.7433, 0.3387]], "relaxed_in": "r²SCAN+U (U = 2.5 eV on Fe)", "starting_structure": "a measured one from the Crystallography Open Database", "slab": {"atoms": 168, "thickness_A": 18.3, "surface_cell": {"a": 12.27, "b": 13.81, "gamma": 66.8}}}, "values": {"surface_energy_J_per_m2": 0.66, "ionisation_energy_eV": 4.38, "electron_affinity_eV": 3.16, "ionisation_energy_hse06_eV": 5.12, "electron_affinity_hse06_eV": 2.65, "gap_at_face_eV": 0.83, "filled_surface_states_above_valence_top_eV": 0.4, "tensile_surface_stress_averaged_over_directions_N_per_m": 0.0, "outer_atoms_move_out_from_slab_middle_A": {"O": -0.14}, "moment_within_spheres_of_topmost_atoms_μB": {"Fe": 3.01}, "their_moment_within_spheres_in_the_crystal_μB": {"Fe": 3.01}}, "ground_state": {"method": "r²SCAN+U", "program": "dft", "energy_above_hull_meV_per_atom": 34, "magnetic_order": "antiferromagnetic"}, "notes_on_the_results": {"notes": ["In HSE06 the crystal and the slab may have their open shells in different states, so its band edges are less sure.", "The remaining notes are on the crystal's structure and ground state.", "The crystal lies 34 meV per atom above another structure of this formula, one from our own calculations in space group Cmce."]}, "run_times": {"this_property": ["The learned potential PET-OMat, first guess at the structure, which DFT may not use (56 atoms): 21 s on 4 vCPUs (AMD EPYC).", "The learned potential PET-OMat, screening and relaxations of candidate slabs, 6 runs: from 9 s (at most 96 atoms) to 25 min (at most 200 atoms, 13 faces) on 16 vCPUs (AMD EPYC), summing to 37 min.", "r²SCAN+U relaxation in a fixed cell, 11 runs (spin-polarised): from 2.2 min (56 atoms, 16 k-points, 5 steps) to 23 min (168 atoms, 6 k-points, cell with vacuum, 8 steps) on 16 vCPUs (AMD EPYC), summing to 95 min.", "r²SCAN+U single point, 14 runs (spin-polarised): from 43 s (56 atoms, 16 k-points) to 19 min (168 atoms, 9 k-points, cell with vacuum) on 16 vCPUs (AMD EPYC), summing to 68 min.", "r²SCAN+U single point with band energies, 4 runs (spin-polarised): from 28 s (56 atoms, 9 k-points, bands at 1 k-point) to 32 min (168 atoms, 6 k-points, bands at 17 k-points, cell with vacuum) on 16 vCPUs (AMD EPYC), summing to 87 min.", "HSE06 single point with band energies (56 atoms, 9 k-points, bands at 1 k-point, spin-polarised): 90 s on 32 vCPUs (AMD EPYC).", "HSE06 single point, 3 runs (112 atoms, spin-polarised, cell with vacuum): from 78 min (2 k-points) to 11 h (4 k-points) on 32 vCPUs, summing to 22 h.", "Together these used 777 vCPU-hours.", "These runs were for 3 cuts of its faces together."]}}